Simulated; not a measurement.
{"formula": "Ba2SmInTe5", "space_group": "Cmc2_1", "property": "relaxed structure and ground state", "method": {"name": "rVV10", "program": "VASP 6.6.1", "in_general": "The crystal is relaxed with density functional theory in VASP, a plane-wave PAW code, using rVV10, a nonlocal van der Waals functional, with spin. DFT starts from a learned potential's guess (PET-MAD or PET-OMat) where that lies near the starting structure, and from the starting structure too where the guess goes far. A few collinear magnetic orders are tried wherever a moment survives, and the relaxation keeps the starting symmetry unless such an order lowers it. All this is at 0 K, for perfectly ordered crystals, without zero-point energy, spin–orbit coupling or a Hubbard U. VASP gives the energies, forces and stresses, and our own optimiser moves the atoms and the cell, with the stress corrected for the finite cutoff.", "caveats": ["Sm's empty 4f level may really lie below the conduction band, and narrow the gap.", "Holding 4f in the core can leave false steps in formation energy against La and Lu, which keep it in the valence. We haven't measured them in rVV10. A frozen 4f shell overstates the lanthanides' contraction. In our r²SCAN tests against measured cells, insulators' volumes were typically 2% too large with Pr or Nd and 1 to 2% too small with Dy to Tm, against 0.5% too large with Y, La or Lu.", "Spin–orbit coupling, which is left out, may narrow or close this gap. In our tests on 257 tellurides, pooled over methods from PBE and r²SCAN to hybrids and G₀W₀, it took 0.2 eV off the gap in the median, and up to 0.6.", "Our PAW files hold the 4f electrons of Sm in the core, as those of a trivalent ion, so its 4f moments and levels are left out unless a method treats that shell by name."]}, "notes": ["Sm is calculated as trivalent, with its 4f electrons held in the core, so their moment and levels are left out."], "values": {"volume_Å3_per_atom": 37.79, "density_g_per_cm3": 5.75, "formation_energy_eV_per_atom": -1.311, "band_gap_eV": 0.49, "least_direct_gap_eV": 0.49, "magnetic_order_without_4f_moments": "none"}, "structure": {"cell": {"a": 4.626, "b": 20.53, "c": 14.324}, "sites": [["Ba", "4a", 0, 0.1183, 0], ["Ba", "4a", 0, 0.1304, 0.3658], ["Sm", "4a", 0, 0.2095, 0.6654], ["In", "4a", 0, 0.4462, 0.2469], ["Te", "4a", 0, 0.047, 0.6272], ["Te", "4a", 0, 0.2916, 0.0177], ["Te", "4a", 0, 0.3112, 0.3217], ["Te", "4a", 0, 0.3587, 0.6809], ["Te", "4a", 0, 0.4945, 0.9224]], "relaxed_in": "rVV10", "starting_structure": "a measured one from the Crystallography Open Database", "before_relaxation": {"space_group": "Cmc2_1", "cell": {"a": 4.535, "b": 20.151, "c": 14.086}, "sites": [["Ba", "4a", 0, 0.1184, 0], ["Ba", "4a", 0, 0.1293, 0.3657], ["Sm", "4a", 0, 0.2089, 0.6646], ["In", "4a", 0, 0.444, 0.2475], ["Te", "4a", 0, 0.0476, 0.631], ["Te", "4a", 0, 0.2924, 0.0178], ["Te", "4a", 0, 0.3107, 0.3205], ["Te", "4a", 0, 0.3584, 0.6809], ["Te", "4a", 0, 0.496, 0.9199]]}}, "measured": ["Measured at 153 K: a = 4.535 Å, b = 20.151 Å and c = 14.086 Å (Yin et al., Inorganic Chemistry, 2012; COD 4330902). The relaxed volume is 5.7% larger. In the measured cell, the relaxed fractional coordinates put every atom within 0.06 Å of its measured place."], "notes_on_the_results": {"notes": ["Relaxed Ba₂SmInTe₅: space group Cmc2_1, 18 atoms in the primitive cell, 37.79 Å³ per atom, 5.75 g/cm³", "Neighbours: Ba1 and Ba2 have 8 Te at 3.51 to 4.12 Å. Sm has 6 Te at 3.07 to 3.38 Å [SmTe₆ octahedron, uneven bonds, angles 83 to 95°]. In has 4 Te (1 at 2.79, 2 at 2.88 and 1 at 2.97 Å) [InTe₄, with angles of 95, 105, 107 and 121°]. Te1 has 2 In at 2.88 Å (107° apart), 1 Sm at 3.38 Å and 2 Ba at 3.85 and 4.12 Å. Te2 has 2 Sm at 3.13 Å (95° apart) and 3 Ba (2 at 3.56 and 1 at 3.57 Å). Te3 has 1 In at 2.97 Å, 2 Sm at 3.25 Å and 3 Ba (2 at 3.74 and 1 at 3.76 Å). Te4 has 1 Sm at 3.07 Å and 4 Ba (2 at 3.51 and 2 at 3.52 Å). Te5 has 1 In at 2.79 Å and 4 Ba (2 at 3.55 and 2 at 3.61 Å).", "Formation energy: −1.311 eV per atom, from bcc Ba (space group Im-3m), rhombohedral Sm (space group R-3m), fcc In (space group Fm-3m, not its usual form) and trigonal Te (space group P3_121).", "Holding 4f in the core can leave false steps in formation energy against La and Lu, which keep it in the valence. We haven't measured them in rVV10. A frozen 4f shell overstates the lanthanides' contraction. In our r²SCAN tests against measured cells, insulators' volumes were typically 2% too large with Pr or Nd and 1 to 2% too small with Dy to Tm, against 0.5% too large with Y, La or Lu. Sm's empty 4f level may really lie below the conduction band, and narrow the gap.", "Magnetism: no moments survive from a start with parallel spins. Sm's 4f moment is left out, since its 4f electrons are held in the core.", "Band gap (rVV10): 0.49 eV, direct, at Γ. Spin–orbit coupling, which is left out, may narrow or close this gap. In our tests on 257 tellurides, pooled over methods from PBE and r²SCAN to hybrids and G₀W₀, it took 0.2 eV off the gap in the median, and up to 0.6."]}, "run_times": {"this_calculation": ["The learned potential PET-OMat, first guess at the structure, which DFT may not use (18 atoms): 9 s on 4 vCPUs (AMD EPYC).", "VASP, rVV10 single point, 2 runs (18 atoms): 2.2 min (10 k-points, spin-polarised, light settings) and 4.7 min (80 k-points) on 32 vCPUs.", "The learned potential PET-OMat, finite-difference Hessian to precondition DFT's relaxation, 2 runs (18 atoms): 10 to 11 s each on 4 vCPUs (AMD EPYC).", "VASP, rVV10 relaxation, 2 runs (18 atoms): 8.3 min (20 k-points, 5 steps) and 8.3 min (40 k-points, 3 steps) on 32 vCPUs (AMD EPYC).", "VASP, rVV10 single point with band energies (18 atoms, 40 k-points, bands at 82 k-points): 11 min on 32 vCPUs (AMD EPYC).", "Together these used 18 vCPU-hours."]}}